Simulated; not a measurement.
{"formula": "LaMnGe2", "space_group": "P2_1/m", "property": "Bader charges", "method": {"name": "r²SCAN, with Bader's analysis of the density", "program": "our DFT code", "known_error": "In our tests on over 100 crystals, our DFT code's and VASP's mean charges of an element differed by 0.01 e in the median, and by about 0.3 e at most, in perchlorates, where our DFT code's match a calculation with all the electrons."}, "notes": ["Sites are numbered by element in the order of the structure's list, and are given only where an element's atoms differ by 0.05 e or more.", "A Bader charge is not an oxidation state: in a salt it's usually smaller, and in an alloy it also counts how the atoms share the space.", "Our own script averages the atoms' charges, and gives any maximum of the density on a bond between two like atoms of a non-metal or metalloid to those atoms.", "Electrons between the atoms, as in an electride, count as an atom's unless the density has a maximum there.", "The remaining notes are on the crystal's structure and ground state.", "A non-collinear magnetic order, of which none was calculated, may be lower.", "r²SCAN can give a metal moments that are too large, or that the real one lacks, and can choose the wrong order."], "values": {"mean_charges_e": {"La": 1.51, "Mn": 0.39, "Ge": -0.95}, "charges_of_unlike_sites_e": {"Ge1": -0.98, "Ge2": -0.91}, "mean_basin_volumes_Å3": {"La": 23.3, "Mn": 14.3, "Ge": 24.1}}, "structure": {"cell": {"a": 4.57, "b": 4.424, "c": 8.746, "beta": 104.34}, "sites": [["La", "2e", 0.0999, 0.25, 0.2091], ["Mn", "2e", 0.3422, 0.25, 0.6284], ["Ge", "2e", 0.465, 0.25, 0.9217], ["Ge", "2e", 0.7795, 0.25, 0.5065]], "relaxed_in": "r²SCAN", "starting_structure": "a calculated one from the Alexandria database"}, "ground_state": {"method": "r²SCAN", "program": "our DFT code", "energy_above_hull_meV_per_atom": 66, "magnetic_order": "antiferromagnetic"}, "notes_on_the_results": {"notes": ["The remaining notes are on the crystal's structure and ground state.", "The crystal's relaxation began in space group Cmcm with 8 atoms in the primitive cell, and didn't keep that symmetry.", "Another structure of this formula, one from Alexandria in space group Pnma, lies 18 meV per atom below the crystal."]}, "run_times": {"this_property": ["Our DFT code, r²SCAN single point with Bader charges (16 atoms, 288 k-points, spin-polarised): 61 s on 16 vCPUs (AMD EPYC)."]}}